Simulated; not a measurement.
{"formula": "Ba2Cu2F7", "space_group": "P-1", "property": "electronic permittivity and Born charges", "method": {"name": "HSE06 perturbation theory, with the ions held, on the structure from r²SCAN, in its magnetic order", "program": "dft", "known_error": "In our tests of HSE06 on 15 magnetic insulators, beside four in which it gave no value or didn't finish, the electronic permittivity was typically 6% from the measured one, and no crystal's mean error was much over 10%, except in two compounds of Eu, whose values were 20 and 51% too high."}, "notes": ["The indices and the reflectance, at normal incidence, hold well below the gap and above the vibrations, and the polarisability is by Clausius and Mossotti's relation. A single permittivity is a mean over directions, and the single index and the reflectance follow from the mean electronic permittivity. The principal indices are listed lowest first, and the birefringence is their spread.", "Tensors have x along a and y in the plane of a and b, and a Born tensor is that of the atom at its site's listed position, with a row for each direction of the field. An element's sites are numbered in the structure's order.", "The remaining notes are on the crystal's structure and ground state.", "r²SCAN can choose the wrong magnetic order, or give one to a crystal that really has none."], "caution": "Some of these results are doubtful; see the notes after them.", "values": {"electronic_permittivity": 3.8, "refractive_index": 1.95, "principal_refractive_indices": [1.513, 1.566, 2.58], "birefringence": 1.067, "reflectance_below_the_gap": 0.104, "electronic_polarisability_Å3_per_formula_unit": 21.6, "electronic_permittivity_tensor": [[5.42, 0.78, 1.8], [0.78, 2.65, 0.43], [1.8, 0.43, 3.33]], "born_charges_e": [{"site": "Ba", "mean": 2.72, "tensor": [[2.51, 0.01, 0.33], [-0.22, 2.73, -0.08], [0.01, -0.01, 2.93]]}, {"site": "Cu", "mean": 0.87, "tensor": [[-0.04, -0.01, -0.7], [-0.36, 1.82, -0.38], [-0.51, -0.15, 0.82]]}, {"site": "F1", "mean": -1.57, "tensor": [[-0.59, -0.2, -1.71], [0.57, -1.53, -0.15], [0.07, -0.12, -2.58]]}, {"site": "F2", "mean": 0.56, "tensor": [[2.27, 0.65, 2.45], [0.76, -1.13, 0.69], [1.82, 0.43, 0.55]]}, {"site": "F3", "mean": -1.54, "tensor": [[-1.99, -2.46, 0.28], [-0.41, -1.86, 0.15], [-0.49, -1.22, -0.77]]}, {"site": "F4", "mean": -1.83, "tensor": [[-2.44, 1.92, -1.5], [-0.05, -0.79, -0.32], [-0.85, 1.02, -2.24]]}]}, "structure": {"cell": {"a": 4.972, "b": 6.151, "c": 6.78, "alpha": 66.16, "beta": 82.35, "gamma": 82.39}, "sites": [["Ba", "2i", 0.2486, 0.6157, 0.2322], ["Cu", "2i", 0.2353, 0.9962, 0.6401], ["F", "1a", 0, 0, 0], ["F", "2i", 0.0558, 0.7784, 0.5571], ["F", "2i", 0.3257, 0.297, 0.6411], ["F", "2i", 0.4785, 0.7509, 0.8307]], "relaxed_in": "r²SCAN", "starting_structure": "a calculated one from the Alexandria database"}, "ground_state": {"method": "r²SCAN", "program": "dft", "energy_above_hull_meV_per_atom": 135, "magnetic_order": "ferromagnetic", "kind_of_order_is_decided_in_this_method": false}, "notes_on_the_results": {"notes": ["Where the gap without exact exchange is narrow or closed, as it is here, HSE06's electronic permittivity can be far off.", "The structure's stability wasn't tested in HSE06. In PBEsol+U a vibration at Γ is imaginary, at 465i cm⁻¹.", "The remaining notes are on the crystal's structure and ground state.", "The magnetic order is undecided, since the lowest states are too close to rank with confidence.", "Without a U, the gap in r²SCAN of a compound with moments on an open d shell can be several times too narrow."]}, "run_times": {"this_property": ["HSE06 single point (11 atoms, 45 k-points, spin-polarised): 35 s on 16 vCPUs (Intel Xeon).", "HSE06 DFPT permittivity and Born charges with their ground state (11 atoms, 45 k-points, further k-points of its own for the field's response, spin-polarised): 10 min on 32 vCPUs (Intel Xeon).", "Together these used 5.7 vCPU-hours."]}}